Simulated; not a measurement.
{"formula": "Mg4Pt5Sn6", "space_group": "R3m", "property": "Bader charges", "method": {"name": "r²SCAN, with Bader's analysis of the density", "program": "our DFT code", "known_error": "In our tests on over 100 crystals, our DFT code's and VASP's mean charges of an element differed by 0.01 e in the median, and by about 0.3 e at most, in perchlorates, where our DFT code's match a calculation with all the electrons."}, "notes": ["Sites are numbered by element in the order of the structure's list, and are given only where an element's atoms differ by 0.05 e or more.", "A Bader charge is not an oxidation state: in a salt it's usually smaller, and in an alloy it also counts how the atoms share the space.", "Our own script averages the atoms' charges, and gives any maximum of the density on a bond between two like atoms of a non-metal or metalloid to those atoms.", "Electrons between the atoms, as in an electride, count as an atom's unless the density has a maximum there.", "The values leave out spin–orbit coupling."], "values": {"mean_charges_e": {"Mg": 1.6, "Pt": -1.86, "Sn": 0.48}, "charges_of_unlike_sites_e": {"Pt1": -2.0, "Pt2": -1.48, "Pt3": -1.98, "Pt4": -1.82, "Pt5": -2.0, "Sn1": 0.38, "Sn2": 0.54, "Sn3": 0.39, "Sn4": 0.72, "Sn5": 0.36, "Sn6": 0.48}, "mean_basin_volumes_Å3": {"Mg": 6.2, "Pt": 30.5, "Sn": 23.3}}, "structure": {"cell": {"a": 4.471, "c": 54.915}, "sites": [["Mg", "3a", 0, 0, 0], ["Mg", "3a", 0, 0, 0.1974], ["Mg", "3a", 0, 0, 0.3984], ["Mg", "3a", 0, 0, 0.7978], ["Pt", "3a", 0, 0, 0.049], ["Pt", "3a", 0, 0, 0.2491], ["Pt", "3a", 0, 0, 0.448], ["Pt", "3a", 0, 0, 0.6491], ["Pt", "3a", 0, 0, 0.8473], ["Sn", "3a", 0, 0, 0.0986], ["Sn", "3a", 0, 0, 0.3015], ["Sn", "3a", 0, 0, 0.4976], ["Sn", "3a", 0, 0, 0.599], ["Sn", "3a", 0, 0, 0.699], ["Sn", "3a", 0, 0, 0.8963]], "relaxed_in": "r²SCAN", "starting_structure": "a calculated one from the Materials Project"}, "ground_state": {"method": "r²SCAN", "program": "our DFT code", "energy_above_hull_meV_per_atom": 0, "magnetic_order": "none"}, "run_times": {"this_property": ["Our DFT code, r²SCAN single point with Bader charges (15 atoms, 361 k-points): 24 s on 16 vCPUs (AMD EPYC)."]}}